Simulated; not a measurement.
{"formula": "KCd2AcF8", "space_group": "I-4m2", "property": "refractive index and optical absorption", "method": {"name": "r²SCAN by independent particles, moved to HSE06's gap, without excitons, local fields, phonons or spin–orbit coupling", "program": "dft", "known_error": "In our tests on 54 crystals with direct gaps over 1.2 eV, it missed the refractive index measured below the gap by 3% on average, while Abbe numbers were about a quarter too high, and absorption near the edge was often only half the measured."}, "notes": ["The onsets rest on HSE06's gap, which is too narrow in such halides, and leave out excitons, which lower a real edge and so take back part of that error. In our tests on five, that gap lay from 1.5 eV under the measured edge of absorption to 0.3 above it.", "The remaining notes are on the crystal's structure and ground state.", "The gap of a halide in r²SCAN is typically 25 to 35% too narrow, by our tests."], "structure": {"cell": {"a": 5.729, "c": 11.183}, "sites": [["K", "2a", 0, 0, 0], ["Cd", "2b", 0, 0, 0.5], ["Cd", "2c", 0, 0.5, 0.25], ["Ac", "2d", 0, 0.5, 0.75], ["F", "16j", 0.2251, 0.2417, 0.3714]], "relaxed_in": "r²SCAN", "starting_structure": "a calculated one from the Alexandria database"}, "values": {"refractive_index_at_long_wavelengths": 1.54, "electronic_permittivity": 2.37, "refractive_index_at_589_nm": 1.55, "birefringence_at_long_wavelengths": 0.004, "birefringence_at_589_nm": 0.004, "abbe_number": 79, "onset_of_direct_absorption_at_1_per_μm_eV": 6.83, "onset_above_band_gap_eV": 0.47, "onset_of_direct_absorption_at_10_per_μm_eV": 7.36, "direct_absorption_at_589_nm_per_μm": 0, "efficiency_of_an_ideal_solar_cell_0.5_μm_thick_by_direct_absorption_percent": 0.0}, "ground_state": {"method": "r²SCAN", "program": "dft", "energy_above_hull_meV_per_atom": 63, "magnetic_order": "none"}, "notes_on_the_results": {"notes": ["Every transition is moved up by 1.41 eV, which makes the least direct gap 6.44 eV, as in HSE06. The band gap in HSE06 is 6.36 eV, and without phonons nothing is absorbed between the two.", "The transition across r²SCAN's least direct gap, at Γ, is forbidden or nearly so: its Kane energy 2|p|²/m is under 0.01 eV. The first transition at that point whose mean Kane energy is 1 eV or more lies 0.40 eV higher.", "Direct absorption that is under 1 per μm, but can still matter in a thick piece, begins at the least direct gap of 6.44 eV.", "Some polarisation reaches 1 per μm at 6.81 eV, and at 6.93 eV all of them do, a spread of 0.12 eV. By axis, it is first reached at 6.81 eV across c and 6.93 eV along c.", "Up to 13 eV, the mean ε₂, smoothed by 0.1 eV, has peaks of 1.1 at 9.3 eV and 1.6 at 11.5 eV.", "Spin–orbit coupling, which is left out, narrows the band gap by 0.07 eV, but hardly changes the least direct one."]}, "run_times": {"this_property": ["HSE06 single point with band energies (12 atoms, 32 k-points, bands at 3 k-points): 30 s on 16 vCPUs (Intel Xeon).", "r²SCAN single point with independent-particle optics, 2 runs (12 atoms, 5×5×5 k-mesh): 33 s (1 k-point for the optics, 37 empty bands) and 4.3 min (51 empty bands, k·p interpolation between the k-points) on 4 vCPUs (Intel Xeon).", "Together these used 28 vCPU-minutes."]}}